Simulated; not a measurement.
{"material": "Si₀.₄₀₆₂₅Ge₀.₅₉₃₇₅/Si₀.₆₂₅Ge₀.₃₇₅ on Ge(001)", "family": "junctions of silicon, germanium and tin", "design": {"substrate": "Ge", "face": "001", "first": "Si0.40625Ge0.59375", "second": "Si0.625Ge0.375"}, "junction": "Si₀.₄₀₆₂₅Ge₀.₅₉₃₇₅/Si₀.₆₂₅Ge₀.₃₇₅ on Ge(001)", "substrate": "Ge", "face": "001", "method": "VASP. Each layer is strained to the substrate's lattice and relaxed in r²SCAN+rVV10. Its band edges are HSE06's, plus the shift that spin–orbit coupling gives the valence edge in r²SCAN. A superlattice of the two, relaxed in r²SCAN, lines them up. An alloy's conduction edge is the centre of its lowest unfolded valley. Its valence edge comes from the centre of its cell's three top levels, split again by the standard three-band formula, with its parents' calculated splitting under this strain and the cell's own strength of spin–orbit coupling.", "check_against_measurements": {"summary": "Against 19 measured junctions on (001), the barrier for holes missed by 0.10 eV on average, which passed narrowly. Most were measured by only one laboratory each, 17 have pure silicon as one side, and only three differ in tin, by up to 10%. The four barriers for electrons all join silicon to alloys with at most 35% germanium, so those in germanium-rich or tin alloys are unchecked, as are junctions of germanium with its tin alloys, the (110) face and the gaps.", "properties": {"barrier for holes": {"bar": "met", "least_change_taken_as_resolved": "0.2 eV"}, "barrier for electrons": {"bar": "missed, with only four measured junctions against the six needed, though those were 0.05 eV off on average", "least_change_taken_as_resolved": "0.2 eV"}}}, "limits": "The atoms are at rest and the interfaces abrupt. Each layer is taken as coherent and uniform, whether or not it could be grown so. This method's gaps are mostly too small, by up to about 0.3 eV in cubic III–V compounds, 0.5 in cubic II–VI ones and 0.9 in ZnO, so it can close a narrow gap that is really open. Against the centre of the top levels in cells of 256 atoms, in r²SCAN without spin–orbit coupling, an alloy's valence edge was mostly within 0.04 eV, but up to 0.12 too low in alloys of very unlike anions, whose highest, partly localised level lay up to 0.18 above it. The small cell also mixes the valleys, so the conduction edge can lie 0.3 eV above the cell's lowest level, and is then uncertain by about 0.1.", "definition": "A barrier is the step in energy that a carrier meets in passing from the first layer into the second, as the mean of the superlattice's two interfaces. For electrons it is the second layer's conduction edge less the first's, and for holes the first layer's valence edge less the second's.", "barriers_eV": {"HSE06": {"electrons": -0.215, "holes": 0.091}, "HSE06 with spin–orbit coupling": {"electrons": -0.215, "holes": 0.107}}, "alignment_as_calculated": "of type II, with electrons in the second layer and holes in the first, whose edges lie 0.50 eV apart, though its smaller barrier is near enough to zero for the method's error to change the type", "first_layer": {"material": "Si0.40625Ge0.59375", "cell": "one special quasirandom structure of 32 atoms", "unstrained_a_by_Vegards_law_A": 5.561, "mean_strain_in_plane_percent": 1.6, "strain_along_growth_axis_percent": -1.36, "mean_tensile_stress_in_plane_GPa": 2.7, "mean_bond_lengths_A": {"Ge–Ge": 2.457, "Si–Ge": 2.413, "Si–Si": 2.381}, "band_gap_eV": {"HSE06": 0.738, "HSE06 with spin–orbit coupling": 0.71}, "HSE06_valleys_above_conduction_edge_eV": {"Δ": [0.3, 0.3, 0.0], "X": [0.41, 0.41, 0.14], "L": [0.37, 0.36, 0.38, 0.37], "Γ": [1.11]}, "splitting_of_top_two_valence_bands_from_its_parents_under_this_strain_eV": 0.171, "small_cells_own_highest_level_above_the_valence_edge_eV": -0.004, "structure_before_relaxing": {"cell_A": [[7.99, 0.0, 0.0], [0.0, 7.99, 0.0], [0.0, 0.0, 10.957]], "symbols": ["Si", "Si", "Ge", "Ge", "Ge", "Si", "Si", "Ge", "Ge", "Ge", "Ge", "Ge", "Ge", "Si", "Ge", "Ge", "Si", "Ge", "Si", "Ge", "Ge", "Si", "Ge", "Si", "Si", "Ge", "Ge", "Si", "Ge", "Ge", "Si", "Si"], "positions_A": [[0.0, 0.0, 0.685], [1.998, 0.0, 2.054], [1.998, 1.998, 3.424], [0.0, 1.998, 4.794], [0.0, 0.0, 6.163], [1.998, 0.0, 7.533], [1.998, 1.998, 8.903], [0.0, 1.998, 10.272], [0.0, 3.995, 0.685], [1.998, 3.995, 2.054], [1.998, 5.993, 3.424], [0.0, 5.993, 4.794], [0.0, 3.995, 6.163], [1.998, 3.995, 7.533], [1.998, 5.993, 8.903], [0.0, 5.993, 10.272], [3.995, 0.0, 0.685], [5.993, 0.0, 2.054], [5.993, 1.998, 3.424], [3.995, 1.998, 4.794], [3.995, 0.0, 6.163], [5.993, 0.0, 7.533], [5.993, 1.998, 8.903], [3.995, 1.998, 10.272], [3.995, 3.995, 0.685], [5.993, 3.995, 2.054], [5.993, 5.993, 3.424], [3.995, 5.993, 4.794], [3.995, 3.995, 6.163], [5.993, 3.995, 7.533], [5.993, 5.993, 8.903], [3.995, 5.993, 10.272]]}, "structure_after_relaxing": {"cell_A": [[7.99, 0.0, 0.0], [0.0, 7.99, 0.0], [0.0, 0.0, 10.971]], "symbols": ["Si", "Si", "Ge", "Ge", "Ge", "Si", "Si", "Ge", "Ge", "Ge", "Ge", "Ge", "Ge", "Si", "Ge", "Ge", "Si", "Ge", "Si", "Ge", "Ge", "Si", "Ge", "Si", "Si", "Ge", "Ge", "Si", "Ge", "Ge", "Si", "Si"], "positions_A": [[0.026, 0.0, 0.701], [2.009, -0.007, 2.002], [2.006, 1.963, 3.388], [-0.024, 1.987, 4.784], [-0.004, 0.004, 6.237], [2.015, 0.024, 7.569], [2.034, 1.993, 8.902], [0.036, 1.962, 10.272], [-0.004, 3.995, 0.674], [2.036, 4.004, 2.023], [2.033, 6.029, 3.411], [0.013, 6.001, 4.809], [0.027, 3.99, 6.205], [2.01, 3.97, 7.573], [2.029, 5.997, 8.908], [-0.023, 6.029, 10.279], [3.969, 0.005, 0.653], [5.981, 0.028, 2.024], [5.984, 1.993, 3.417], [4.019, 1.984, 4.788], [3.999, -0.025, 6.198], [5.975, -0.029, 7.577], [5.958, 1.963, 8.932], [3.962, 1.99, 10.295], [3.999, 3.992, 0.627], [5.953, 3.968, 2.047], [5.959, 5.998, 3.441], [3.984, 6.005, 4.811], [3.967, 4.018, 6.168], [5.979, 4.026, 7.582], [5.961, 6.028, 8.939], [4.015, 6.002, 10.301]]}}, "second_layer": {"material": "Si0.625Ge0.375", "cell": "one special quasirandom structure of 32 atoms", "unstrained_a_by_Vegards_law_A": 5.514, "mean_strain_in_plane_percent": 2.47, "strain_along_growth_axis_percent": -2.09, "mean_tensile_stress_in_plane_GPa": 4.1, "mean_bond_lengths_A": {"Ge–Ge": 2.461, "Si–Ge": 2.419, "Si–Si": 2.384}, "band_gap_eV": {"HSE06": 0.614, "HSE06 with spin–orbit coupling": 0.602}, "HSE06_valleys_above_conduction_edge_eV": {"Δ": [0.44, 0.43, 0.0], "X": [0.53, 0.51, 0.18], "L": [0.66, 0.67, 0.66, 0.66], "Γ": [1.73]}, "splitting_of_top_two_valence_bands_from_its_parents_under_this_strain_eV": 0.281, "small_cells_own_highest_level_above_the_valence_edge_eV": -0.002, "structure_before_relaxing": {"cell_A": [[7.99, 0.0, 0.0], [0.0, 7.99, 0.0], [0.0, 0.0, 10.778]], "symbols": ["Si", "Si", "Si", "Si", "Si", "Si", "Si", "Ge", "Si", "Si", "Si", "Si", "Si", "Si", "Ge", "Ge", "Ge", "Si", "Si", "Si", "Ge", "Si", "Ge", "Ge", "Ge", "Ge", "Ge", "Si", "Ge", "Ge", "Si", "Si"], "positions_A": [[0.0, 0.0, 0.674], [1.998, 0.0, 2.021], [1.998, 1.998, 3.368], [0.0, 1.998, 4.716], [0.0, 0.0, 6.063], [1.998, 0.0, 7.41], [1.998, 1.998, 8.757], [0.0, 1.998, 10.105], [0.0, 3.995, 0.674], [1.998, 3.995, 2.021], [1.998, 5.993, 3.368], [0.0, 5.993, 4.716], [0.0, 3.995, 6.063], [1.998, 3.995, 7.41], [1.998, 5.993, 8.757], [0.0, 5.993, 10.105], [3.995, 0.0, 0.674], [5.993, 0.0, 2.021], [5.993, 1.998, 3.368], [3.995, 1.998, 4.716], [3.995, 0.0, 6.063], [5.993, 0.0, 7.41], [5.993, 1.998, 8.757], [3.995, 1.998, 10.105], [3.995, 3.995, 0.674], [5.993, 3.995, 2.021], [5.993, 5.993, 3.368], [3.995, 5.993, 4.716], [3.995, 3.995, 6.063], [5.993, 3.995, 7.41], [5.993, 5.993, 8.757], [3.995, 5.993, 10.105]]}, "structure_after_relaxing": {"cell_A": [[7.99, 0.0, 0.0], [0.0, 7.99, 0.0], [0.0, 0.0, 10.797]], "symbols": ["Si", "Si", "Si", "Si", "Si", "Si", "Si", "Ge", "Si", "Si", "Si", "Si", "Si", "Si", "Ge", "Ge", "Ge", "Si", "Si", "Si", "Ge", "Si", "Ge", "Ge", "Ge", "Ge", "Ge", "Si", "Ge", "Ge", "Si", "Si"], "positions_A": [[0.008, 0.004, 0.729], [1.972, -0.007, 2.062], [1.987, 1.993, 3.374], [0.004, 1.99, 4.73], [0.008, -0.002, 6.07], [1.971, 0.024, 7.406], [1.982, 1.993, 8.725], [0.039, 1.991, 10.151], [0.029, 3.993, 0.702], [1.972, 4.003, 2.059], [1.983, 5.997, 3.38], [0.038, 5.998, 4.751], [0.028, 3.995, 6.043], [1.971, 3.97, 7.405], [2.008, 5.997, 8.746], [-0.019, 6.001, 10.157], [3.988, -0.022, 0.706], [6.019, 0.025, 2.043], [6.003, 1.972, 3.4], [3.991, 1.988, 4.676], [3.986, 0.003, 6.061], [6.018, -0.029, 7.402], [6.009, 1.972, 8.751], [3.959, 1.99, 10.093], [3.966, 4.019, 0.676], [6.019, 3.968, 2.04], [6.008, 6.018, 3.408], [3.959, 6.0, 4.698], [3.964, 3.99, 6.032], [6.018, 4.026, 7.401], [5.982, 6.019, 8.773], [4.012, 6.002, 10.101]]}}, "superlattice_before_relaxing": {"cell_A": [[7.99, 0.0, 0.0], [0.0, 7.99, 0.0], [0.0, 0.0, 32.652]], "symbols": ["Si", "Si", "Ge", "Ge", "Ge", "Si", "Si", "Ge", "Ge", "Ge", "Ge", "Ge", "Ge", "Si", "Ge", "Ge", "Si", "Ge", "Si", "Ge", "Ge", "Si", "Ge", "Si", "Si", "Ge", "Ge", "Si", "Ge", "Ge", "Si", "Si", "Si", "Si", "Ge", "Ge", "Ge", "Ge", "Ge", "Ge", "Si", "Ge", "Si", "Ge", "Si", "Ge", "Ge", "Si", "Si", "Si", "Si", "Si", "Si", "Si", "Si", "Ge", "Si", "Si", "Si", "Si", "Si", "Si", "Ge", "Ge", "Ge", "Si", "Si", "Si", "Ge", "Si", "Ge", "Ge", "Ge", "Ge", "Ge", "Si", "Ge", "Ge", "Si", "Si", "Si", "Si", "Si", "Si", "Si", "Si", "Si", "Si", "Ge", "Si", "Si", "Si", "Ge", "Ge", "Ge", "Si"], "positions_A": [[0.026, 0.0, 0.701], [2.009, 7.983, 2.002], [2.006, 1.963, 3.388], [7.967, 1.987, 4.784], [7.987, 0.004, 6.237], [2.015, 0.024, 7.569], [2.034, 1.993, 8.902], [0.036, 1.962, 10.272], [7.986, 3.995, 0.674], [2.036, 4.004, 2.023], [2.033, 6.029, 3.411], [0.013, 6.001, 4.809], [0.027, 3.99, 6.205], [2.01, 3.97, 7.573], [2.029, 5.997, 8.908], [7.967, 6.029, 10.279], [3.969, 0.005, 0.653], [5.981, 0.028, 2.024], [5.984, 1.993, 3.417], [4.019, 1.984, 4.788], [3.999, 7.966, 6.198], [5.975, 7.961, 7.577], [5.958, 1.963, 8.932], [3.962, 1.99, 10.295], [3.999, 3.992, 0.627], [5.953, 3.968, 2.047], [5.959, 5.998, 3.441], [3.984, 6.005, 4.811], [3.967, 4.018, 6.168], [5.979, 4.026, 7.582], [5.961, 6.028, 8.939], [4.015, 6.002, 10.301], [0.026, 0.0, 11.672], [2.009, 7.983, 12.973], [2.006, 1.963, 14.359], [7.967, 1.987, 15.755], [7.986, 3.995, 11.645], [2.036, 4.004, 12.994], [2.033, 6.029, 14.382], [0.013, 6.001, 15.78], [3.969, 0.005, 11.625], [5.981, 0.028, 12.995], [5.984, 1.993, 14.388], [4.019, 1.984, 15.759], [3.999, 3.992, 11.598], [5.953, 3.968, 13.018], [5.959, 5.998, 14.412], [3.984, 6.005, 15.782], [0.008, 0.004, 17.186], [1.972, 7.983, 18.518], [1.987, 1.993, 19.83], [0.004, 1.99, 21.186], [0.008, 7.988, 22.526], [1.971, 0.024, 23.863], [1.982, 1.993, 25.182], [0.039, 1.991, 26.608], [0.029, 3.993, 17.159], [1.972, 4.003, 18.516], [1.983, 5.997, 19.837], [0.038, 5.998, 21.208], [0.028, 3.995, 22.5], [1.971, 3.97, 23.861], [2.008, 5.997, 25.203], [7.971, 6.001, 26.614], [3.988, 7.968, 17.163], [6.019, 0.025, 18.5], [6.003, 1.972, 19.856], [3.991, 1.988, 21.133], [3.986, 0.003, 22.518], [6.018, 7.962, 23.859], [6.009, 1.972, 25.208], [3.959, 1.99, 26.549], [3.966, 4.019, 17.133], [6.019, 3.968, 18.497], [6.008, 6.018, 19.865], [3.959, 6.0, 21.155], [3.964, 3.99, 22.489], [6.018, 4.026, 23.857], [5.982, 6.019, 25.23], [4.012, 6.002, 26.557], [0.008, 0.004, 27.983], [1.972, 7.983, 29.315], [1.987, 1.993, 30.627], [0.004, 1.99, 31.983], [0.029, 3.993, 27.956], [1.972, 4.003, 29.313], [1.983, 5.997, 30.634], [0.038, 5.998, 32.005], [3.988, 7.968, 27.96], [6.019, 0.025, 29.297], [6.003, 1.972, 30.653], [3.991, 1.988, 31.93], [3.966, 4.019, 27.93], [6.019, 3.968, 29.294], [6.008, 6.018, 30.662], [3.959, 6.0, 31.952]]}, "superlattice_after_relaxing": {"cell_A": [[7.99, 0.0, 0.0], [0.0, 7.99, 0.0], [0.0, 0.0, 32.652]], "symbols": ["Si", "Si", "Ge", "Ge", "Ge", "Si", "Si", "Ge", "Ge", "Ge", "Ge", "Ge", "Ge", "Si", "Ge", "Ge", "Si", "Ge", "Si", "Ge", "Ge", "Si", "Ge", "Si", "Si", "Ge", "Ge", "Si", "Ge", "Ge", "Si", "Si", "Si", "Si", "Ge", "Ge", "Ge", "Ge", "Ge", "Ge", "Si", "Ge", "Si", "Ge", "Si", "Ge", "Ge", "Si", "Si", "Si", "Si", "Si", "Si", "Si", "Si", "Ge", "Si", "Si", "Si", "Si", "Si", "Si", "Ge", "Ge", "Ge", "Si", "Si", "Si", "Ge", "Si", "Ge", "Ge", "Ge", "Ge", "Ge", "Si", "Ge", "Ge", "Si", "Si", "Si", "Si", "Si", "Si", "Si", "Si", "Si", "Si", "Ge", "Si", "Si", "Si", "Ge", "Ge", "Ge", "Si"], "positions_A": [[0.03, 0.004, 0.67], [2.004, 7.994, 1.993], [2.004, 1.962, 3.39], [7.964, 1.988, 4.782], [7.986, 0.003, 6.234], [2.015, 0.025, 7.568], [2.034, 1.993, 8.903], [0.035, 1.963, 10.273], [7.99, 3.989, 0.643], [2.032, 3.992, 2.015], [2.031, 6.029, 3.395], [0.015, 6.001, 4.803], [0.027, 3.991, 6.203], [2.011, 3.97, 7.572], [2.029, 5.997, 8.909], [7.966, 6.029, 10.28], [3.966, 0.008, 0.653], [5.987, 0.022, 2.008], [5.988, 1.991, 3.401], [4.022, 1.985, 4.781], [3.999, 7.965, 6.194], [5.975, 7.961, 7.577], [5.956, 1.964, 8.932], [3.962, 1.991, 10.297], [3.996, 3.986, 0.626], [5.959, 3.972, 2.032], [5.962, 5.998, 3.433], [3.982, 6.004, 4.8], [3.967, 4.018, 6.164], [5.979, 4.027, 7.58], [5.96, 6.028, 8.939], [4.016, 6.002, 10.302], [0.025, -0.0, 11.671], [2.007, 7.98, 12.974], [2.001, 1.963, 14.352], [7.978, 1.989, 15.771], [7.985, 3.997, 11.646], [2.035, 4.008, 12.997], [2.028, 6.031, 14.394], [0.008, 6.001, 15.806], [3.969, 0.004, 11.627], [5.983, 0.029, 13.0], [5.99, 1.992, 14.399], [4.008, 1.982, 15.754], [3.999, 3.993, 11.602], [5.954, 3.967, 13.024], [5.964, 5.999, 14.417], [3.99, 6.008, 15.787], [-0.002, 0.009, 17.169], [1.963, 7.995, 18.508], [1.983, 1.992, 19.834], [0.002, 1.99, 21.189], [0.008, 7.988, 22.526], [1.971, 0.025, 23.863], [1.981, 1.994, 25.183], [0.041, 1.991, 26.616], [0.031, 3.987, 17.139], [1.965, 3.991, 18.51], [1.979, 5.998, 19.822], [0.041, 5.998, 21.207], [0.03, 3.995, 22.5], [1.971, 3.969, 23.861], [2.008, 5.996, 25.204], [7.971, 6.001, 26.621], [3.996, 7.972, 17.178], [6.026, 0.02, 18.506], [6.006, 1.974, 19.852], [3.992, 1.988, 21.129], [3.985, 0.002, 22.516], [6.018, 7.96, 23.858], [6.011, 1.971, 25.21], [3.957, 1.991, 26.551], [3.963, 4.014, 17.136], [6.025, 3.973, 18.49], [6.011, 6.016, 19.869], [3.955, 6.0, 21.147], [3.963, 3.99, 22.485], [6.019, 4.027, 23.856], [5.984, 6.019, 25.232], [4.013, 6.001, 26.557], [0.01, 0.003, 27.994], [1.978, 7.98, 29.327], [1.998, 1.995, 30.629], [0.01, 1.966, 31.961], [0.029, 3.994, 27.968], [1.976, 4.007, 29.322], [1.995, 5.996, 30.657], [0.027, 6.023, 31.994], [3.986, 7.966, 27.958], [6.013, 0.027, 29.295], [5.992, 1.962, 30.664], [3.986, 1.989, 31.964], [3.967, 4.02, 27.935], [6.016, 3.967, 29.309], [5.998, 6.029, 30.665], [3.97, 6.0, 31.996]]}, "run_times": ["r²SCAN+rVV10 relaxation of a strained layer in VASP, 2 runs (32 atoms): 1,120 to 1,240 s each on 16 vCPUs (AMD EPYC, Intel Xeon).", "r²SCAN and HSE06 levels of a strained layer in VASP, 2 runs (32 atoms): 1,381 to 2,267 s each on 16 vCPUs (AMD EPYC).", "r²SCAN levels of a strained layer, without and with spin–orbit coupling, in VASP, 2 runs (32 atoms): 457 to 754 s each on 16 vCPUs (AMD EPYC, Intel Xeon).", "r²SCAN relaxation of the superlattice in VASP (96 atoms): 325 s on 60 vCPUs (AMD EPYC)."]}